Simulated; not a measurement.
{"formula": "Na4LiV3O8", "space_group": "C2/m", "property": "band gap", "method": {"name": "HSE06, without phonons or spin–orbit coupling", "program": "dft", "known_error": "In our tests on seven magnetic oxides of Ti or V, HSE06's gap was 0.9 to 2.2 eV wider than the measured one."}, "notes": ["HSE06 can hold up moments and open a false gap in a compound that is really a metal, as many with one d electron or a mixed valence are.", "The remaining notes are on the crystal's structure and ground state.", "r²SCAN+U can choose the wrong magnetic order, or give one to a crystal that really has none."], "caution": "The crystal's structure or ground state is in some doubt; see the notes after the results.", "values": {"band_gap_eV": 2.09, "gap_type": null, "least_direct_gap_eV": null, "sizes_of_the_largest_moments_within_atomic_spheres_μB": {"V": 1.49}}, "structure": {"cell": {"a": 10.227, "b": 5.988, "c": 6.292, "beta": 122.78}, "sites": [["Na", "2a", 0, 0, 0], ["Na", "2b", 0, 0.5, 0], ["Na", "4e", 0.25, 0.25, 0], ["Li", "2c", 0, 0, 0.5], ["V", "2d", 0, 0.5, 0.5], ["V", "4f", 0.25, 0.25, 0.5], ["O", "4i", 0.2411, 0, 0.699], ["O", "4i", 0.2581, 0, 0.2909], ["O", "8j", 0.0298, 0.2621, 0.3062]], "relaxed_in": "r²SCAN+U (U = 1 eV on V)", "starting_structure": "a calculated one from the Alexandria database"}, "ground_state": {"method": "r²SCAN+U", "program": "dft", "energy_above_hull_meV_per_atom": 55, "band_gap_eV": 0.83, "magnetic_order": "antiferromagnetic"}, "notes_on_the_results": {"notes": ["Whether the gap is direct is left open, since the calculated cell, of 32 atoms, is nearly 8 copies of a smaller one, whose bands it folds together.", "The remaining notes are on the crystal's structure and ground state.", "In its magnetic order, a distortion shifts atoms by up to 0.02 Å, which is averaged out in the structure that is given."]}, "run_times": {"this_property": ["HSE06 single point with band energies (32 atoms, 24 k-points, bands at 4 k-points, spin-polarised): 63 s on 16 vCPUs (AMD EPYC)."]}}